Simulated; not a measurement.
{"material": "monolayer SnO on PtTe", "family": "contacts to monolayer semiconductors", "design": {"channel": "SnO", "contact": "PtTe", "face": null}, "system": "monolayer SnO on PtTe", "channel": "SnO", "contact": "PtTe", "contact_structure": "rhombohedral", "contact_face": "(0001)", "method": "One unstrained sheet on a slab of the contact, relaxed in r²SCAN+rVV10 by our DFT code, with 0.1 eV of Gaussian smearing, from a structure that the learned potential PET-MAD had chosen and relaxed. The free sheet's HSE06 band edges, with spin–orbit shifts from r²SCAN in VASP, are placed by the electrostatic potential at the sheet's innermost atoms. The values are the cells' weighted mean.", "check_against_measurements": {"summary": "Against published spectra of 18 monolayers on clean conductors (such as those of Bruix et al.), hole barriers were 0.20 eV off (root mean square, and 0.64 at worst), and the change from one channel to another 0.13 eV off, while three monolayer transistors' electron barriers (Xing et al. and Liu et al.) were 0.16 to 0.63 eV under the calculated ones. The change from one contact to another is much less sure: in those spectra it was 0.23 eV off, no better than predicting no change (0.20), and in devices, mostly of thicker flakes that were calculated as one sheet, it was 0.34 eV off against 0.42, a gain that rests on one laboratory's series, with only 5 of 14 large calculated changes measured at half their size or more. One more measured contact gave no result, as its relaxation didn't settle. A later comparison, with one spectrum each of MoSSe, WSSe, PtTe₂, phosphorene, arsenene and PbI₂ (such as that of Sakano et al.), was worse: their hole barriers were 0.38 eV off (0.73 for phosphorene), and a change of channel 0.41 eV, against 0.73 for predicting none. Beyond those, only the dichalcogenides of Mo and W, PtSe₂, InSe and GaSe were compared. The other properties, the metallic compounds and most of the other contacts weren't.", "properties": {"electron barrier": {"bar": "missed, with an error of 0.23 eV in a change of contact in spectra, against 0.20 for predicting no change, though it met the bar in devices and, over all the spectra, for a change of channel", "least_change_taken_as_resolved": "0.45 eV"}, "hole barrier": {"bar": "missed, with an error of 0.23 eV in a change of contact in spectra, against 0.20 for predicting no change, though it met the bar in devices and, over all the spectra, for a change of channel", "least_change_taken_as_resolved": "0.45 eV"}}, "failed": {"a barrier's change between two contacts, against spectra": "an error in a change of 0.23 eV, against a bar of 0.40 and 0.20 for predicting no change, though it beat that against devices"}}, "limits": "This is an ideal, clean and static contact to an undoped sheet, unlike a metal that is evaporated straight onto one. The free sheet's edges are moved rigidly, which leaves out the contact's screening of the gap and the mixing of their states. Barriers read from transistors can be far lower. Only pure Fe, Co and Ni have spin, and no charge density wave is looked for, though a contact's free top layer can relax into one. The sheet can shift one thin slab's work function by up to about 0.3 eV.", "definitions": "The electron barrier is the sheet's conduction edge less the Fermi level, and the hole barrier the Fermi level less its valence edge. The spacing is between the two facing planes of atoms. The work of separation parts the two without letting either relax.", "free_sheet": {"structure": "litharge type", "lattice_A": [3.755, 3.755], "ionisation_energy_eV": 6.131, "electron_affinity_eV": 2.143}, "values": {"electron_barrier_eV": 2.362, "hole_barrier_eV": 1.626, "work_function_of_slab_underside_eV": 4.778, "vacuum_level_change_on_adding_sheet_eV": -0.245, "rigid_work_of_separation_J_per_m2": 0.288, "spacing_between_outer_planes_A": 3.477}, "cells": [{"contact_thickness": "2 layers", "contact_strains": [0.0031, -0.0348], "area_A2": 197.39, "weight": 0.541, "values": {"electron_barrier_eV": 2.343, "hole_barrier_eV": 1.645, "work_function_of_slab_underside_eV": 4.74, "vacuum_level_change_on_adding_sheet_eV": -0.222, "rigid_work_of_separation_J_per_m2": 0.281, "spacing_between_outer_planes_A": 3.529}, "largest_force_eV_per_A": 0.038, "structure_from_learned_potential": {"cell_A": [[3.755, 11.265, 0.0], [-15.019, 7.51, 0.0], [0.0, 0.0, 31.361]], "symbols": ["Sn", "Sn", "O", "O", "Sn", "Sn", "O", "O", "Sn", "Sn", "O", "O", "Sn", "Sn", "O", "O", "Sn", "Sn", "O", "O", "Sn", "Sn", "O", "O", "Sn", "Sn", "O", "O", "Sn", "Sn", "O", "O", "Sn", "Sn", "O", "O", "Sn", "Sn", "O", "O", "Sn", "Sn", "O", "O", "Sn", "Sn", "O", "O", "Sn", "Sn", "O", "O", "Sn", "Sn", "O", "O", "Te", "Te", "Te", "Te", "Te", "Te", "Te", "Te", "Te", "Te", "Te", "Te", "Te", "Te", "Te", "Pt", "Pt", "Pt", "Pt", "Pt", "Pt", "Pt", "Pt", "Pt", "Pt", "Pt", "Pt", "Pt", "Pt", "Pt", "Pt", "Pt", "Pt", "Pt", "Pt", "Pt", "Pt", "Pt", "Pt", "Pt", "Pt", "Pt", "Pt", "Pt", "Pt", "Te", "Te", "Te", "Te", "Te", "Te", "Te", "Te", "Te", "Te", "Te", "Te", "Te", "Te", "Te", "Te", "Te", "Te", "Te", "Te", "Te", "Te", "Te", "Te", "Te", "Te", "Te", "Te", "Te", "Te", "Pt", "Pt", "Pt", "Pt", "Pt", "Pt", "Pt", "Pt", "Pt", "Pt", "Pt", "Pt", "Pt", "Pt", "Pt", "Pt", "Pt", "Pt", "Pt", "Pt", "Pt", "Pt", "Pt", "Pt", "Pt", "Pt", "Pt", "Pt", "Pt", "Pt", "Te", "Te", "Te", "Te", "Te", "Te", "Te", "Te", "Te", "Te", "Te", "Te", "Te", "Te", "Te"], "positions_A": [[-11.282, 17.105, 24.259], [-9.425, 18.957, 21.861], [-11.296, 18.954, 23.042], [-9.431, 17.068, 23.035], [-11.303, 20.805, 24.249], [-9.389, 22.736, 21.984], [-11.284, 22.715, 23.142], [-9.417, 20.819, 23.087], [-11.311, 24.576, 24.353], [-9.435, 26.436, 22.0], [-11.303, 26.467, 23.196], [-9.417, 24.583, 23.22], [-7.508, 13.331, 24.253], [-5.692, 15.169, 21.805], [-7.554, 15.18, 23.022], [-5.668, 13.314, 23.022], [-7.532, 17.06, 24.183], [-5.663, 18.969, 21.842], [-7.545, 18.941, 23.024], [-5.675, 17.06, 22.97], [-7.545, 20.772, 24.274], [-5.677, 22.702, 21.966], [-7.534, 22.7, 23.189], [-5.672, 20.808, 23.104], [-7.524, 24.581, 24.36], [-5.715, 26.417, 21.919], [-7.554, 26.453, 23.166], [-5.67, 24.576, 23.157], [-3.773, 13.341, 24.165], [-1.874, 15.214, 21.813], [-3.786, 15.193, 22.944], [-1.9, 13.326, 22.98], [-3.805, 17.044, 24.164], [-1.89, 18.972, 21.887], [-3.79, 18.946, 23.036], [-1.906, 17.075, 23.029], [-3.791, 20.794, 24.266], [-1.933, 22.674, 21.885], [-3.789, 22.696, 23.12], [-1.914, 20.827, 23.107], [-0.029, 9.618, 24.28], [1.849, 11.434, 21.864], [-0.034, 11.448, 23.025], [1.847, 9.582, 23.101], [-0.039, 13.325, 24.19], [1.893, 15.235, 21.915], [-0.022, 15.208, 23.035], [1.854, 13.325, 23.038], [-0.061, 17.06, 24.257], [1.86, 18.956, 21.967], [-0.033, 18.96, 23.122], [1.85, 17.082, 23.152], [-0.033, 20.856, 24.267], [1.84, 22.683, 21.847], [-0.037, 22.706, 23.035], [1.849, 20.852, 23.11], [-8.837, 5.413, 18.131], [-11.347, 8.41, 18.126], [-0.079, 0.129, 18.114], [-2.606, 3.108, 18.115], [-5.087, 6.127, 18.142], [-7.596, 9.16, 18.165], [-10.116, 12.176, 18.117], [1.146, 3.886, 18.095], [-1.329, 6.867, 18.115], [-3.841, 9.888, 18.172], [-6.35, 12.923, 18.14], [-8.83, 15.929, 18.104], [2.432, 7.642, 18.094], [-0.081, 10.628, 18.139], [-2.599, 13.634, 18.142], [-6.719, 15.128, 16.825], [-12.986, 6.874, 16.811], [2.022, 9.862, 16.817], [-0.497, 12.838, 16.831], [-6.733, 4.588, 16.842], [-9.23, 7.625, 16.837], [-11.746, 10.621, 16.822], [-0.491, 2.34, 16.813], [-2.985, 5.333, 16.832], [-5.49, 8.354, 16.864], [-7.992, 11.368, 16.85], [-10.475, 14.382, 16.808], [0.777, 6.104, 16.808], [-1.742, 9.098, 16.85], [-4.245, 12.094, 16.853], [-7.129, 6.824, 15.34], [-9.633, 9.846, 15.327], [-13.394, 9.097, 15.307], [-0.881, 4.573, 15.312], [-3.391, 7.57, 15.342], [-5.893, 10.573, 15.345], [-8.366, 13.594, 15.319], [-12.129, 12.849, 15.308], [0.364, 8.336, 15.318], [-2.15, 11.315, 15.333], [-4.623, 14.325, 15.329], [-10.875, 6.091, 15.317], [-10.884, 16.609, 15.305], [1.609, 12.082, 15.311], [-4.638, 3.806, 15.326], [-8.767, 5.283, 14.03], [-11.277, 8.309, 14.02], [-0.026, 0.051, 14.012], [-2.528, 3.039, 14.012], [-5.028, 6.03, 14.032], [-7.529, 9.037, 14.033], [-10.016, 12.06, 14.018], [1.237, 3.807, 14.01], [-1.284, 6.797, 14.024], [-3.792, 9.78, 14.033], [-6.266, 12.787, 14.025], [-8.768, 15.814, 14.02], [2.48, 7.56, 14.017], [-0.04, 10.548, 14.017], [-2.522, 13.533, 14.021], [-6.675, 15.02, 11.119], [-12.933, 6.759, 11.119], [2.086, 9.763, 11.119], [-0.417, 12.767, 11.119], [-6.675, 4.506, 11.119], [-9.179, 7.51, 11.119], [-11.682, 10.514, 11.119], [-0.417, 2.253, 11.119], [-2.92, 5.257, 11.119], [-5.424, 8.261, 11.119], [-7.927, 11.265, 11.119], [-10.43, 14.268, 11.119], [0.834, 6.008, 11.119], [-1.669, 9.012, 11.119], [-4.172, 12.016, 11.119], [-8.344, 13.518, 9.811], [-10.847, 16.521, 9.811], [0.417, 8.261, 9.811], [-2.086, 11.265, 9.811], [-4.589, 14.268, 9.811], [-10.847, 6.008, 9.811], [-13.351, 9.012, 9.811], [1.669, 12.016, 9.811], [-4.589, 3.755, 9.811], [-7.092, 6.759, 9.811], [-9.596, 9.763, 9.811], [-12.099, 12.767, 9.811], [-0.834, 4.506, 9.811], [-3.338, 7.51, 9.811], [-5.841, 10.514, 9.811], [-8.761, 5.257, 8.294], [-11.265, 8.261, 8.294], [0.0, 0.0, 8.294], [-2.503, 3.004, 8.294], [-5.006, 6.008, 8.294], [-7.51, 9.012, 8.294], [-10.013, 12.016, 8.294], [1.252, 3.755, 8.294], [-1.252, 6.759, 8.294], [-3.755, 9.763, 8.294], [-6.258, 12.767, 8.294], [-8.761, 15.77, 8.294], [2.503, 7.51, 8.294], [0.0, 10.514, 8.294], [-2.503, 13.518, 8.294], [-6.675, 15.02, 7.0], [-12.933, 6.759, 7.0], [2.086, 9.763, 7.0], [-0.417, 12.767, 7.0], [-6.675, 4.506, 7.0], [-9.179, 7.51, 7.0], [-11.682, 10.514, 7.0], [-0.417, 2.253, 7.0], [-2.92, 5.257, 7.0], [-5.424, 8.261, 7.0], [-7.927, 11.265, 7.0], [-10.43, 14.268, 7.0], [0.834, 6.008, 7.0], [-1.669, 9.012, 7.0], [-4.172, 12.016, 7.0]]}, "structure_after_dft": {"cell_A": [[3.755, 11.265, 0.0], [-15.019, 7.51, 0.0], [0.0, 0.0, 31.361]], "symbols": ["Sn", "Sn", "O", "O", "Sn", "Sn", "O", "O", "Sn", "Sn", "O", "O", "Sn", "Sn", "O", "O", "Sn", "Sn", "O", "O", "Sn", "Sn", "O", "O", "Sn", "Sn", "O", "O", "Sn", "Sn", "O", "O", "Sn", "Sn", "O", "O", "Sn", "Sn", "O", "O", "Sn", "Sn", "O", "O", "Sn", "Sn", "O", "O", "Sn", "Sn", "O", "O", "Sn", "Sn", "O", "O", "Te", "Te", "Te", "Te", "Te", "Te", "Te", "Te", "Te", "Te", "Te", "Te", "Te", "Te", "Te", "Pt", "Pt", "Pt", "Pt", "Pt", "Pt", "Pt", "Pt", "Pt", "Pt", "Pt", "Pt", "Pt", "Pt", "Pt", "Pt", "Pt", "Pt", "Pt", "Pt", "Pt", "Pt", "Pt", "Pt", "Pt", "Pt", "Pt", "Pt", "Pt", "Pt", "Te", "Te", "Te", "Te", "Te", "Te", "Te", "Te", "Te", "Te", "Te", "Te", "Te", "Te", "Te", "Te", "Te", "Te", "Te", "Te", "Te", "Te", "Te", "Te", "Te", "Te", "Te", "Te", "Te", "Te", "Pt", "Pt", "Pt", "Pt", "Pt", "Pt", "Pt", "Pt", "Pt", "Pt", "Pt", "Pt", "Pt", "Pt", "Pt", "Pt", "Pt", "Pt", "Pt", "Pt", "Pt", "Pt", "Pt", "Pt", "Pt", "Pt", "Pt", "Pt", "Pt", "Pt", "Te", "Te", "Te", "Te", "Te", "Te", "Te", "Te", "Te", "Te", "Te", "Te", "Te", "Te", "Te"], "positions_A": [[-11.276, 17.111, 24.042], [-9.423, 18.95, 21.642], [-11.298, 18.946, 22.807], [-9.434, 17.05, 22.8], [-11.322, 20.793, 24.02], [-9.373, 22.744, 21.83], [-11.274, 22.72, 22.955], [-9.42, 20.805, 22.885], [-11.329, 24.58, 24.178], [-9.453, 26.421, 21.838], [-11.304, 26.478, 23.034], [-9.42, 24.581, 23.07], [-7.493, 13.324, 24.023], [-5.711, 15.151, 21.54], [-7.562, 15.159, 22.771], [-5.665, 13.307, 22.769], [-7.525, 17.036, 23.932], [-5.669, 18.975, 21.607], [-7.546, 18.926, 22.797], [-5.677, 17.043, 22.699], [-7.55, 20.736, 24.079], [-5.694, 22.686, 21.785], [-7.536, 22.688, 23.039], [-5.68, 20.791, 22.904], [-7.519, 24.579, 24.198], [-5.748, 26.383, 21.719], [-7.562, 26.444, 22.987], [-5.68, 24.56, 22.97], [-3.752, 13.358, 23.875], [-1.865, 15.233, 21.51], [-3.78, 15.191, 22.632], [-1.886, 13.342, 22.672], [-3.799, 17.028, 23.874], [-1.883, 19.002, 21.635], [-3.785, 18.946, 22.782], [-1.902, 17.078, 22.733], [-3.784, 20.779, 24.037], [-1.94, 22.667, 21.646], [-3.79, 22.687, 22.894], [-1.908, 20.834, 22.874], [-0.024, 9.658, 24.072], [1.857, 11.424, 21.628], [-0.022, 11.462, 22.775], [1.848, 9.583, 22.89], [-0.035, 13.36, 23.894], [1.944, 15.273, 21.673], [-0.002, 15.227, 22.718], [1.869, 13.338, 22.753], [-0.076, 17.057, 23.985], [1.879, 18.981, 21.77], [-0.026, 18.973, 22.885], [1.863, 17.093, 22.928], [-0.032, 20.877, 24.03], [1.85, 22.676, 21.594], [-0.025, 22.712, 22.768], [1.863, 20.871, 22.894], [-8.836, 5.45, 18.165], [-11.346, 8.446, 18.14], [-0.076, 0.136, 18.118], [-2.623, 3.082, 18.142], [-5.082, 6.123, 18.175], [-7.594, 9.173, 18.206], [-10.12, 12.215, 18.097], [1.137, 3.892, 18.087], [-1.316, 6.847, 18.124], [-3.842, 9.864, 18.223], [-6.367, 12.945, 18.161], [-8.826, 15.982, 18.102], [2.444, 7.661, 18.073], [-0.079, 10.598, 18.16], [-2.619, 13.619, 18.182], [-6.712, 15.156, 16.875], [-12.984, 6.921, 16.823], [2.021, 9.885, 16.834], [-0.516, 12.82, 16.893], [-6.738, 4.584, 16.919], [-9.232, 7.655, 16.876], [-11.748, 10.65, 16.841], [-0.506, 2.35, 16.845], [-2.988, 5.319, 16.891], [-5.494, 8.352, 16.921], [-7.99, 11.378, 16.894], [-10.459, 14.424, 16.815], [0.786, 6.118, 16.827], [-1.75, 9.086, 16.9], [-4.257, 12.078, 16.925], [-7.131, 6.814, 15.393], [-9.636, 9.87, 15.351], [-13.409, 9.137, 15.322], [-0.887, 4.584, 15.345], [-3.401, 7.552, 15.39], [-5.9, 10.568, 15.387], [-8.349, 13.608, 15.353], [-12.118, 12.879, 15.322], [0.355, 8.347, 15.345], [-2.172, 11.305, 15.381], [-4.621, 14.314, 15.391], [-10.869, 6.114, 15.348], [-10.883, 16.646, 15.317], [1.584, 12.101, 15.338], [-4.65, 3.794, 15.385], [-8.765, 5.27, 14.095], [-11.285, 8.333, 14.066], [-0.044, 0.09, 14.046], [-2.545, 3.06, 14.058], [-5.038, 6.013, 14.094], [-7.534, 9.027, 14.097], [-10.003, 12.087, 14.049], [1.233, 3.85, 14.036], [-1.295, 6.805, 14.066], [-3.805, 9.762, 14.096], [-6.254, 12.783, 14.079], [-8.76, 15.831, 14.063], [2.479, 7.592, 14.044], [-0.063, 10.56, 14.064], [-2.531, 13.524, 14.085], [-6.675, 15.02, 11.274], [-12.933, 6.759, 11.274], [2.086, 9.763, 11.274], [-0.417, 12.767, 11.274], [-6.675, 4.506, 11.274], [-9.179, 7.51, 11.274], [-11.682, 10.514, 11.274], [-0.417, 2.253, 11.274], [-2.92, 5.257, 11.274], [-5.424, 8.261, 11.274], [-7.927, 11.265, 11.274], [-10.43, 14.268, 11.274], [0.834, 6.008, 11.274], [-1.669, 9.012, 11.274], [-4.172, 12.016, 11.274], [-8.344, 13.518, 9.985], [-10.847, 16.521, 9.985], [0.417, 8.261, 9.985], [-2.086, 11.265, 9.985], [-4.589, 14.268, 9.985], [-10.847, 6.008, 9.985], [-13.351, 9.012, 9.985], [1.669, 12.016, 9.985], [-4.589, 3.755, 9.985], [-7.092, 6.759, 9.985], [-9.596, 9.763, 9.985], [-12.099, 12.767, 9.985], [-0.834, 4.506, 9.985], [-3.338, 7.51, 9.985], [-5.841, 10.514, 9.985], [-8.761, 5.257, 8.481], [-11.265, 8.261, 8.481], [0.0, 0.0, 8.481], [-2.503, 3.004, 8.481], [-5.006, 6.008, 8.481], [-7.51, 9.012, 8.481], [-10.013, 12.016, 8.481], [1.252, 3.755, 8.481], [-1.252, 6.759, 8.481], [-3.755, 9.763, 8.481], [-6.258, 12.767, 8.481], [-8.761, 15.77, 8.481], [2.503, 7.51, 8.481], [0.0, 10.514, 8.481], [-2.503, 13.518, 8.481], [-6.675, 15.02, 7.195], [-12.933, 6.759, 7.195], [2.086, 9.763, 7.195], [-0.417, 12.767, 7.195], [-6.675, 4.506, 7.195], [-9.179, 7.51, 7.195], [-11.682, 10.514, 7.195], [-0.417, 2.253, 7.195], [-2.92, 5.257, 7.195], [-5.424, 8.261, 7.195], [-7.927, 11.265, 7.195], [-10.43, 14.268, 7.195], [0.834, 6.008, 7.195], [-1.669, 9.012, 7.195], [-4.172, 12.016, 7.195]]}}, {"contact_thickness": "2 layers", "contact_strains": [0.0383, -0.0009], "area_A2": 211.49, "weight": 0.459, "values": {"electron_barrier_eV": 2.384, "hole_barrier_eV": 1.604, "work_function_of_slab_underside_eV": 4.822, "vacuum_level_change_on_adding_sheet_eV": -0.271, "rigid_work_of_separation_J_per_m2": 0.296, "spacing_between_outer_planes_A": 3.415}, "largest_force_eV_per_A": 0.009, "structure_from_learned_potential": {"cell_A": [[3.755, 11.265, 0.0], [-18.774, 0.0, 0.0], [0.0, 0.0, 30.77]], "symbols": ["Sn", "Sn", "O", "O", "Sn", "Sn", "O", "O", "Sn", "Sn", "O", "O", "Sn", "Sn", "O", "O", "Sn", "Sn", "O", "O", "Sn", "Sn", "O", "O", "Sn", "Sn", "O", "O", "Sn", "Sn", "O", "O", "Sn", "Sn", "O", "O", "Sn", "Sn", "O", "O", "Sn", "Sn", "O", "O", "Sn", "Sn", "O", "O", "Sn", "Sn", "O", "O", "Sn", "Sn", "O", "O", "Sn", "Sn", "O", "O", "Te", "Te", "Te", "Te", "Te", "Te", "Te", "Te", "Te", "Te", "Te", "Te", "Te", "Te", "Te", "Pt", "Pt", "Pt", "Pt", "Pt", "Pt", "Pt", "Pt", "Pt", "Pt", "Pt", "Pt", "Pt", "Pt", "Pt", "Pt", "Pt", "Pt", "Pt", "Pt", "Pt", "Pt", "Pt", "Pt", "Pt", "Pt", "Pt", "Pt", "Pt", "Pt", "Te", "Te", "Te", "Te", "Te", "Te", "Te", "Te", "Te", "Te", "Te", "Te", "Te", "Te", "Te", "Te", "Te", "Te", "Te", "Te", "Te", "Te", "Te", "Te", "Te", "Te", "Te", "Te", "Te", "Te", "Pt", "Pt", "Pt", "Pt", "Pt", "Pt", "Pt", "Pt", "Pt", "Pt", "Pt", "Pt", "Pt", "Pt", "Pt", "Pt", "Pt", "Pt", "Pt", "Pt", "Pt", "Pt", "Pt", "Pt", "Pt", "Pt", "Pt", "Pt", "Pt", "Pt", "Te", "Te", "Te", "Te", "Te", "Te", "Te", "Te", "Te", "Te", "Te", "Te", "Te", "Te", "Te"], "positions_A": [[-17.444, 7.132, 23.406], [-15.551, 9.007, 21.045], [-17.482, 8.97, 22.153], [-15.593, 7.102, 22.184], [-17.513, 10.823, 23.375], [-15.564, 12.787, 21.169], [-17.502, 12.732, 22.255], [-15.606, 10.868, 22.264], [-17.518, 14.554, 23.532], [-15.639, 16.449, 21.178], [-17.492, 16.473, 22.43], [-15.616, 14.614, 22.425], [-13.757, 7.094, 23.436], [-11.758, 9.042, 21.281], [-13.719, 8.997, 22.311], [-11.839, 7.098, 22.331], [-13.804, 10.833, 23.566], [-11.834, 12.718, 21.327], [-13.74, 12.747, 22.459], [-11.852, 10.87, 22.555], [-13.731, 14.658, 23.579], [-11.86, 16.431, 21.1], [-13.73, 16.481, 22.309], [-11.844, 14.632, 22.428], [-10.031, 7.025, 23.627], [-8.091, 8.986, 21.443], [-9.976, 8.981, 22.61], [-8.107, 7.071, 22.545], [-10.001, 10.873, 23.77], [-8.145, 12.653, 21.326], [-9.984, 12.735, 22.562], [-8.102, 10.856, 22.643], [-9.953, 14.694, 23.57], [-8.066, 16.476, 21.132], [-9.966, 16.486, 22.257], [-8.093, 14.61, 22.358], [-6.228, 7.023, 23.722], [-4.429, 8.91, 21.323], [-6.231, 8.955, 22.641], [-4.358, 7.069, 22.551], [-6.171, 10.885, 23.709], [-4.413, 12.672, 21.171], [-6.234, 12.706, 22.434], [-4.36, 10.83, 22.421], [-6.21, 14.616, 23.531], [-4.312, 16.524, 21.228], [-6.217, 16.48, 22.345], [-4.354, 14.586, 22.304], [-2.409, 7.092, 23.585], [-0.642, 8.915, 21.066], [-2.476, 8.943, 22.354], [-0.59, 7.084, 22.318], [-2.414, 10.848, 23.466], [-0.608, 12.754, 21.064], [-2.484, 12.704, 22.251], [-0.604, 10.835, 22.175], [-2.484, 14.533, 23.503], [-0.594, 16.517, 21.257], [-2.471, 16.47, 22.45], [-0.609, 14.588, 22.331], [-0.113, 0.014, 17.566], [1.144, 3.776, 17.608], [-2.856, 3.066, 17.611], [-6.851, 2.333, 17.575], [-10.853, 1.557, 17.538], [-14.868, 0.765, 17.538], [2.363, 7.522, 17.569], [-1.64, 6.814, 17.586], [-5.65, 6.083, 17.562], [-9.642, 5.31, 17.543], [-13.636, 4.529, 17.561], [-0.368, 10.582, 17.569], [-4.383, 9.844, 17.531], [-8.406, 9.062, 17.519], [-12.411, 8.274, 17.521], [-14.63, 9.018, 16.361], [-17.098, 1.519, 16.387], [-2.327, 0.803, 16.394], [-6.335, 0.061, 16.372], [-6.604, 10.547, 16.347], [-10.62, 9.77, 16.334], [-15.854, 5.26, 16.38], [-1.064, 4.543, 16.413], [-5.06, 3.81, 16.391], [-9.067, 3.042, 16.361], [-13.085, 2.265, 16.363], [0.153, 8.301, 16.392], [-3.843, 7.558, 16.378], [-7.851, 6.793, 16.345], [-11.855, 6.011, 16.345], [-0.543, 2.286, 14.94], [0.7, 6.035, 14.937], [-3.282, 5.296, 14.936], [-7.284, 4.533, 14.907], [-11.302, 3.755, 14.899], [-15.318, 3.004, 14.919], [1.929, 9.795, 14.924], [-2.062, 9.054, 14.922], [-6.065, 8.284, 14.895], [-10.082, 7.51, 14.878], [-14.086, 6.757, 14.901], [-4.541, 1.548, 14.928], [-8.559, 0.777, 14.904], [-8.829, 11.27, 14.89], [-12.847, 10.523, 14.902], [-0.037, 0.022, 13.713], [1.245, 3.77, 13.724], [-2.748, 3.033, 13.724], [-6.757, 2.264, 13.708], [-10.78, 1.49, 13.69], [-14.802, 0.743, 13.694], [2.476, 7.528, 13.714], [-1.503, 6.788, 13.722], [-5.492, 6.02, 13.704], [-9.509, 5.245, 13.693], [-13.527, 4.492, 13.703], [-0.274, 10.544, 13.713], [-4.27, 9.776, 13.694], [-8.284, 9.005, 13.682], [-12.303, 8.258, 13.689], [-14.519, 9.012, 10.866], [-17.022, 1.502, 10.866], [-2.253, 0.751, 10.866], [-6.258, 0.0, 10.866], [-6.508, 10.514, 10.866], [-10.514, 9.763, 10.866], [-15.77, 5.257, 10.866], [-1.001, 4.506, 10.866], [-5.006, 3.755, 10.866], [-9.012, 3.004, 10.866], [-13.017, 2.253, 10.866], [0.25, 8.261, 10.866], [-3.755, 7.51, 10.866], [-7.76, 6.759, 10.866], [-11.765, 6.008, 10.866], [-14.018, 6.759, 9.652], [-12.767, 10.514, 9.652], [2.003, 9.763, 9.652], [-2.003, 9.012, 9.652], [-6.008, 8.261, 9.652], [-10.013, 7.51, 9.652], [-15.27, 3.004, 9.652], [-0.501, 2.253, 9.652], [-4.506, 1.502, 9.652], [-8.511, 0.751, 9.652], [-12.516, 0.0, 9.652], [0.751, 6.008, 9.652], [-3.254, 5.257, 9.652], [-7.259, 4.506, 9.652], [-11.265, 3.755, 9.652], [0.0, 0.0, 8.183], [1.252, 3.755, 8.183], [-2.754, 3.004, 8.183], [-6.759, 2.253, 8.183], [-10.764, 1.502, 8.183], [-14.769, 0.751, 8.183], [2.503, 7.51, 8.183], [-1.502, 6.759, 8.183], [-5.507, 6.008, 8.183], [-9.512, 5.257, 8.183], [-13.518, 4.506, 8.183], [-0.25, 10.514, 8.183], [-4.256, 9.763, 8.183], [-8.261, 9.012, 8.183], [-12.266, 8.261, 8.183], [-14.519, 9.012, 7.0], [-17.022, 1.502, 7.0], [-2.253, 0.751, 7.0], [-6.258, 0.0, 7.0], [-6.508, 10.514, 7.0], [-10.514, 9.763, 7.0], [-15.77, 5.257, 7.0], [-1.001, 4.506, 7.0], [-5.006, 3.755, 7.0], [-9.012, 3.004, 7.0], [-13.017, 2.253, 7.0], [0.25, 8.261, 7.0], [-3.755, 7.51, 7.0], [-7.76, 6.759, 7.0], [-11.765, 6.008, 7.0]]}, "structure_after_dft": {"cell_A": [[3.755, 11.265, 0.0], [-18.774, 0.0, 0.0], [0.0, 0.0, 30.77]], "symbols": ["Sn", "Sn", "O", "O", "Sn", "Sn", "O", "O", "Sn", "Sn", "O", "O", "Sn", "Sn", "O", "O", "Sn", "Sn", "O", "O", "Sn", "Sn", "O", "O", "Sn", "Sn", "O", "O", "Sn", "Sn", "O", "O", "Sn", "Sn", "O", "O", "Sn", "Sn", "O", "O", "Sn", "Sn", "O", "O", "Sn", "Sn", "O", "O", "Sn", "Sn", "O", "O", "Sn", "Sn", "O", "O", "Sn", "Sn", "O", "O", "Te", "Te", "Te", "Te", "Te", "Te", "Te", "Te", "Te", "Te", "Te", "Te", "Te", "Te", "Te", "Pt", "Pt", "Pt", "Pt", "Pt", "Pt", "Pt", "Pt", "Pt", "Pt", "Pt", "Pt", "Pt", "Pt", "Pt", "Pt", "Pt", "Pt", "Pt", "Pt", "Pt", "Pt", "Pt", "Pt", "Pt", "Pt", "Pt", "Pt", "Pt", "Pt", "Te", "Te", "Te", "Te", "Te", "Te", "Te", "Te", "Te", "Te", "Te", "Te", "Te", "Te", "Te", "Te", "Te", "Te", "Te", "Te", "Te", "Te", "Te", "Te", "Te", "Te", "Te", "Te", "Te", "Te", "Pt", "Pt", "Pt", "Pt", "Pt", "Pt", "Pt", "Pt", "Pt", "Pt", "Pt", "Pt", "Pt", "Pt", "Pt", "Pt", "Pt", "Pt", "Pt", "Pt", "Pt", "Pt", "Pt", "Pt", "Pt", "Pt", "Pt", "Pt", "Pt", "Pt", "Te", "Te", "Te", "Te", "Te", "Te", "Te", "Te", "Te", "Te", "Te", "Te", "Te", "Te", "Te"], "positions_A": [[-17.453, 7.173, 23.25], [-15.554, 9.011, 20.858], [-17.492, 8.987, 21.957], [-15.592, 7.134, 22.047], [-17.526, 10.851, 23.14], [-15.533, 12.8, 20.959], [-17.499, 12.724, 21.969], [-15.596, 10.878, 22.057], [-17.541, 14.523, 23.288], [-15.612, 16.457, 21.014], [-17.487, 16.456, 22.226], [-15.607, 14.6, 22.232], [-13.728, 7.137, 23.249], [-11.733, 9.078, 21.081], [-13.697, 9.015, 22.088], [-11.825, 7.121, 22.105], [-13.802, 10.835, 23.365], [-11.82, 12.761, 21.186], [-13.721, 12.755, 22.28], [-11.832, 10.877, 22.367], [-13.745, 14.661, 23.427], [-11.868, 16.456, 20.974], [-13.731, 16.501, 22.19], [-11.835, 14.66, 22.305], [-10.019, 7.009, 23.39], [-8.076, 8.998, 21.259], [-9.952, 8.98, 22.412], [-8.1, 7.054, 22.292], [-9.997, 10.863, 23.602], [-8.203, 12.656, 21.142], [-9.986, 12.752, 22.438], [-8.103, 10.86, 22.456], [-9.931, 14.728, 23.418], [-8.095, 16.494, 20.922], [-9.96, 16.52, 22.105], [-8.109, 14.622, 22.143], [-6.237, 6.972, 23.488], [-4.452, 8.874, 21.115], [-6.227, 8.941, 22.463], [-4.364, 7.034, 22.328], [-6.158, 10.904, 23.483], [-4.46, 12.652, 20.881], [-6.256, 12.711, 22.171], [-4.388, 10.825, 22.143], [-6.198, 14.621, 23.26], [-4.314, 16.531, 20.952], [-6.216, 16.482, 22.079], [-4.375, 14.577, 21.989], [-2.43, 7.083, 23.387], [-0.658, 8.9, 20.876], [-2.504, 8.938, 22.145], [-0.596, 7.095, 22.154], [-2.446, 10.872, 23.202], [-0.614, 12.734, 20.788], [-2.518, 12.691, 21.932], [-0.624, 10.84, 21.945], [-2.51, 14.508, 23.196], [-0.565, 16.502, 21.014], [-2.47, 16.447, 22.158], [-0.617, 14.558, 22.054], [-0.099, -0.022, 17.59], [1.144, 3.755, 17.641], [-2.831, 3.082, 17.667], [-6.825, 2.372, 17.627], [-10.843, 1.565, 17.569], [-14.87, 0.721, 17.554], [2.346, 7.484, 17.585], [-1.642, 6.819, 17.625], [-5.658, 6.113, 17.595], [-9.67, 5.313, 17.556], [-13.658, 4.493, 17.582], [-0.335, 10.58, 17.607], [-4.362, 9.875, 17.563], [-8.42, 9.056, 17.506], [-12.447, 8.221, 17.532], [-14.65, 8.995, 16.369], [-17.097, 1.501, 16.423], [-2.306, 0.819, 16.452], [-6.302, 0.09, 16.443], [-6.593, 10.546, 16.396], [-10.649, 9.729, 16.35], [-15.861, 5.236, 16.386], [-1.052, 4.556, 16.443], [-5.03, 3.836, 16.447], [-9.044, 3.039, 16.412], [-13.083, 2.231, 16.398], [0.15, 8.306, 16.422], [-3.837, 7.58, 16.428], [-7.856, 6.779, 16.369], [-11.877, 5.974, 16.343], [-0.529, 2.292, 14.989], [0.703, 6.044, 14.968], [-3.263, 5.322, 14.988], [-7.258, 4.522, 14.963], [-11.287, 3.71, 14.946], [-15.31, 2.972, 14.96], [1.92, 9.812, 14.969], [-2.058, 9.081, 14.984], [-6.058, 8.284, 14.952], [-10.085, 7.474, 14.912], [-14.097, 6.735, 14.922], [-4.516, 1.57, 14.996], [-8.535, 0.77, 14.975], [-8.83, 11.231, 14.945], [-12.863, 10.503, 14.939], [-0.043, 0.03, 13.756], [1.259, 3.777, 13.781], [-2.732, 3.058, 13.79], [-6.738, 2.254, 13.771], [-10.768, 1.442, 13.747], [-14.801, 0.71, 13.739], [2.473, 7.548, 13.755], [-1.496, 6.821, 13.774], [-5.478, 6.021, 13.761], [-9.492, 5.202, 13.745], [-13.514, 4.46, 13.756], [-0.278, 10.571, 13.765], [-4.268, 9.774, 13.746], [-8.283, 8.969, 13.72], [-12.305, 8.235, 13.726], [-14.519, 9.012, 11.024], [-17.022, 1.502, 11.024], [-2.253, 0.751, 11.024], [-6.258, 0.0, 11.024], [-6.508, 10.514, 11.024], [-10.514, 9.763, 11.024], [-15.77, 5.257, 11.024], [-1.001, 4.506, 11.024], [-5.006, 3.755, 11.024], [-9.012, 3.004, 11.024], [-13.017, 2.253, 11.024], [0.25, 8.261, 11.024], [-3.755, 7.51, 11.024], [-7.76, 6.759, 11.024], [-11.765, 6.008, 11.024], [-14.018, 6.759, 9.815], [-12.767, 10.514, 9.815], [2.003, 9.763, 9.815], [-2.003, 9.012, 9.815], [-6.008, 8.261, 9.815], [-10.013, 7.51, 9.815], [-15.27, 3.004, 9.815], [-0.501, 2.253, 9.815], [-4.506, 1.502, 9.815], [-8.511, 0.751, 9.815], [-12.516, 0.0, 9.815], [0.751, 6.008, 9.815], [-3.254, 5.257, 9.815], [-7.259, 4.506, 9.815], [-11.265, 3.755, 9.815], [0.0, 0.0, 8.376], [1.252, 3.755, 8.376], [-2.754, 3.004, 8.376], [-6.759, 2.253, 8.376], [-10.764, 1.502, 8.376], [-14.769, 0.751, 8.376], [2.503, 7.51, 8.376], [-1.502, 6.759, 8.376], [-5.507, 6.008, 8.376], [-9.512, 5.257, 8.376], [-13.518, 4.506, 8.376], [-0.25, 10.514, 8.376], [-4.256, 9.763, 8.376], [-8.261, 9.012, 8.376], [-12.266, 8.261, 8.376], [-14.519, 9.012, 7.181], [-17.022, 1.502, 7.181], [-2.253, 0.751, 7.181], [-6.258, 0.0, 7.181], [-6.508, 10.514, 7.181], [-10.514, 9.763, 7.181], [-15.77, 5.257, 7.181], [-1.001, 4.506, 7.181], [-5.006, 3.755, 7.181], [-9.012, 3.004, 7.181], [-13.017, 2.253, 7.181], [0.25, 8.261, 7.181], [-3.755, 7.51, 7.181], [-7.76, 6.759, 7.181], [-11.765, 6.008, 7.181]]}}], "notes_on_the_results": {"notes": ["in the first cell, the contact's top layer has distorted, by up to 0.09 Å, as in a charge density wave that fits this cell or by the sheet's pull, while the slab's bottom was held flat, so the barriers and the step in the vacuum level include any change that this makes in the contact", "in the second cell, the contact's top layer has distorted, by up to 0.11 Å, as in a charge density wave that fits this cell or by the sheet's pull, while the slab's bottom was held flat, so the barriers and the step in the vacuum level include any change that this makes in the contact"]}, "run_times": ["starting structure from the learned potential PET-MAD, 2 runs (176 to 180 atoms): 58 to 88 s each on 16 vCPUs (AMD EPYC).", "r²SCAN+rVV10 relaxation in our DFT code, 3 runs (176 to 180 atoms): 867 to 6,861 s each on 60 vCPUs (AMD EPYC, Intel Xeon).", "r²SCAN+rVV10 single point in our DFT code, 2 runs (176 to 180 atoms): 306 s each on 60 vCPUs (AMD EPYC).", "r²SCAN+rVV10 single points on the whole and its two parts in our DFT code, 2 runs (176 to 180 atoms): 398 to 579 s each on 60 vCPUs (AMD EPYC)."]}